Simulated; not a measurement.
{"formula": "K2MnF5·H2O", "space_group": "P2_1/m", "property": "Bader charges", "method": {"name": "r²SCAN+U (U = 1.7 eV on Mn), with Bader's analysis of the density", "program": "our DFT code", "known_error": "In our tests on over 100 crystals, our DFT code's and VASP's mean charges of an element differed by 0.01 e in the median, and by about 0.3 e at most, in perchlorates, where our DFT code's match a calculation with all the electrons."}, "notes": ["Sites are numbered by element in the order of the structure's list, and are given only where an element's atoms differ by 0.05 e or more.", "A Bader charge is not an oxidation state: in a salt it's usually smaller, and in an alloy it also counts how the atoms share the space.", "Our own script averages the atoms' charges, and gives any maximum of the density on a bond between two like atoms of a non-metal or metalloid to those atoms.", "The remaining notes are on the crystal's structure and ground state.", "In our tests on five chlorides and bromides, the gap in r²SCAN with a U was up to 1.5 eV too narrow. We have tested no fluoride, whose gap may be several eV too narrow.", "r²SCAN+U can choose the wrong magnetic order, or give one to a crystal that really has none."], "structure": {"cell": {"a": 5.87, "b": 8.254, "c": 6.102, "beta": 96.93}, "sites": [["K", "2e", 0.0853, 0.25, 0.5269], ["K", "2e", 0.4993, 0.25, 0.1023], ["Mn", "2a", 0, 0, 0], ["O", "2e", 0.5661, 0.25, 0.5533], ["H", "4f", 0.3663, 0.6551, 0.3691], ["F", "2e", 0.946, 0.25, 1.0171], ["F", "4f", 0.2016, 0.0112, 0.2639], ["F", "4f", 0.2436, 0.0329, 0.8394]], "relaxed_in": "r²SCAN+U (U = 1.7 eV on Mn)", "starting_structure": "a measured one from the Crystallography Open Database"}, "values": {"mean_charges_e": {"K": 0.9, "Mn": 2.03, "O": -1.26, "H": 0.63, "F": -0.77}, "charges_of_unlike_sites_e": {"F1": -0.82, "F2": -0.76, "F3": -0.74}, "mean_basin_volumes_Å3": {"K": 19.2, "Mn": 7.5, "O": 19.5, "H": 1.8, "F": 15.5}}, "ground_state": {"method": "r²SCAN+U", "program": "our DFT code", "energy_above_hull_meV_per_atom": 0, "magnetic_order": "antiferromagnetic"}, "run_times": {"this_property": ["Our DFT code, r²SCAN+U single point with Bader charges (22 atoms, 126 k-points, spin-polarised): 40 s on 16 vCPUs (AMD EPYC)."]}}